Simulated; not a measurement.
{"formula": "Pt5HgP", "space_group": "P4/mmm", "property": "phonon-limited electrical resistivity", "method": {"name": "An attempt at harmonic phonons and their coupling to the electrons by linear response in r²SCAN, without spin–orbit coupling", "program": "dft", "known_error": "In our tests, several metals that have been made had an imaginary phonon in PBEsol, and of the 48 that didn't, three had one in r²SCAN."}, "values": {"resistivity_300K_microohm_cm": null}, "structure": {"cell": {"a": 3.934, "c": 7.196}, "sites": [["Pt", "1a", 0, 0, 0], ["Pt", "4i", 0, 0.5, 0.3028], ["Hg", "1c", 0.5, 0.5, 0], ["P", "1b", 0, 0, 0.5]], "relaxed_in": "r²SCAN", "starting_structure": "a calculated one from the Materials Project"}, "ground_state": {"method": "r²SCAN", "program": "dft", "energy_above_hull_meV_per_atom": 0, "magnetic_order": "none"}, "notes_on_the_results": {"notes": ["No value is given. In r²SCAN it has an imaginary harmonic phonon, of 3.9i meV at q = (0.5, 0.5, 0.5) in the reciprocal axes of the cell that is given. The crystal may distort, or be held by its atoms' own motion, or the functional may be wrong. A mode this small can also come from too few k-points. In that phonon, Pt has 100% of the atoms' mean square displacement. That displacement is 100% in the plane of a and b. Of the mean square motion between Pt and its nearest neighbours (Hg, Pt and P), 55% is along the bonds and the rest across them. The run stops at the first phonon past about 2.5i meV, so any that it hadn't reached may be more strongly imaginary. There were 2 runs, in which the phonons' mesh, the k-points and the Fermi surface's mesh stood for supercells of the following widths. At 12, 35 and 94 Å, some phonons came out imaginary between the calculated wavevectors. At 14, 28 and 111 Å, a calculated phonon was imaginary, at 3.9i meV. Spin–orbit coupling is left out, which may matter with Pt and Hg."]}, "run_times": {"this_property": ["r²SCAN single point, 2 runs (7 atoms): 7 s (72 k-points) and 7 s (810 k-points) on 4 vCPUs.", "r²SCAN relaxation (7 atoms, 384 k-points, 2 steps): 6 s on 4 vCPUs (AMD EPYC).", "r²SCAN DFPT electron–phonon coupling with its ground state, Boltzmann resistivity and Eliashberg equations, completed despite an imaginary phonon (7 atoms, 486 k-points, 18-point q-mesh, 9,216-point fine k- and q-mesh): 4.2 min on 60 vCPUs (AMD EPYC).", "r²SCAN DFPT electron–phonon coupling with its ground state, Boltzmann resistivity and Eliashberg equations, stopped early after an imaginary phonon (7 atoms, 144 k-points, 18-point q-mesh): 3.8 min on 60 vCPUs (AMD EPYC).", "Together these used 8.0 vCPU-hours."]}}